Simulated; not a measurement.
{"material": "SnSe₂ on ZrNCl", "family": "stacked monolayers of unlike semiconductors", "design": {"first": "ZrNCl", "second": "SnSe2"}, "what": "The band offsets of one monolayer on another. The barrier for an electron is the second sheet's conduction edge less the first's, and for a hole the first's valence edge less the second's. Where a sheet's two faces are of different elements, the one named last faces the other sheet. A polar sheet's free structure may be given either way up. No sheet's stability was tested. Structures are Cartesian, in Å.", "method": "Each free sheet is relaxed in r²SCAN+rVV10 within its structure type, after a rough relaxation in PBEsol. Its band edges against the vacuum are HSE06's, with r²SCAN's shift by spin–orbit coupling. A slightly strained common cell, relaxed in r²SCAN+rVV10, adds the dipole that joining makes. It stands for a twisted or incommensurate stack, on which the spacing and binding depend. The sheets' mixing of states and screening of each other are left out, as are excitons, and an alloy is one ordered cell. All is in VASP, without spin polarisation.", "check_against_measurements": {"summary": "No barrier for electrons was scored against a measurement in this family. Five between dichalcogenides of Mo, W or Pt were missed by 0.07 eV on average (Baranowski 2017, Li 2021, Catanzaro 2023, Zhao 2024, Zhang 2025). The one that was found for another sheet, from MoS₂ into BN, is converted from two measurements for holes that disagree (Xing 2020, Huberich 2026), and the calculation is 1.3 eV under their mean. The barrier for holes failed its check, mostly through doubtful measurements that it missed by up to 2.8 eV, as from WSe₂ into SnS₂ (Zribi 2019). It was 0.4 to 0.5 eV too small into BN from three dichalcogenides (Ulstrup 2019, Sushko 2020, Magorrian 2022), and 0.4 too large from MoSe₂ into PbI₂ (Xiao 2020). From WS₂ into GaS it is 0.97 eV, against 0.58 for stoichiometric GaS and 0.92 for a sulphur-poor film (Lu 2021). The least change below is a guess from those misses. No binding energy was checked.", "properties": {"barrier for electrons": {"bar": "unchecked", "least_change_taken_as_resolved": "0.6 eV"}}, "failed": {"barrier for holes": "an error in a change of 1.12 eV, against a bar of 0.35 and 1.07 for predicting no change, mostly through three doubtful measurements among nine"}}, "caution": "Some of these results are doubtful; see the notes after them.", "first": {"name": "ZrNCl", "formula": "ZrNCl", "structure_type": "like β-ZrNCl", "edges_against_the_facing_vacuum_eV": {"r2SCAN": {"valence": -6.923, "conduction": -4.716}, "HSE06": {"valence": -7.365, "conduction": -4.481}, "HSE06_with_spin_orbit_shift": {"valence": -7.365, "conduction": -4.483}}, "edges_in_this_cell's_zone": ["Γ", "K"], "gap_eV": 2.881, "least_direct_gap_eV": 3.187, "vacuum_rise_from_far_to_facing_side_eV": -0.0, "before_relaxing": {"symbols": ["Cl", "Zr", "N", "N", "Zr", "Cl"], "cell": [[3.62, 0.0, 0.0], [-1.81, 3.135012, 0.0], [0.0, 0.0, 20.143708]], "positions": [[1.81, 1.045004, 7.0], [0.0, 0.0, 8.771854], [-0.0, 2.090008, 9.221854], [0.0, 0.0, 10.921854], [-0.0, 2.090008, 11.371854], [1.81, 1.045004, 13.143708]]}, "relaxed": {"symbols": ["Cl", "Zr", "N", "N", "Zr", "Cl"], "cell": [[3.605669, 0.0, 0.0], [-1.802835, 3.122601, 0.0], [0.0, 0.0, 20.232315]], "positions": [[1.802835, 1.040867, 7.0], [0.0, -0.0, 8.803427], [0.0, 2.081734, 9.259078], [0.0, -0.0, 10.973237], [0.0, 2.081734, 11.428889], [1.802835, 1.040867, 13.232315]]}}, "second": {"name": "SnSe2", "formula": "SnSe2", "structure_type": "octahedra, like CdI₂", "edges_against_the_facing_vacuum_eV": {"r2SCAN": {"valence": -6.34, "conduction": -5.214}, "HSE06": {"valence": -6.574, "conduction": -5.08}, "HSE06_with_spin_orbit_shift": {"valence": -6.52, "conduction": -5.068}}, "edges_in_this_cell's_zone": ["Γ", "M"], "gap_eV": 1.452, "least_direct_gap_eV": 1.83, "vacuum_rise_from_far_to_facing_side_eV": -0.0, "before_relaxing": {"symbols": ["Se", "Sn", "Se"], "cell": [[3.7037, 0.0, 0.0], [-1.85185, 3.207498, 0.0], [0.0, 0.0, 16.922763]], "positions": [[-0.0, 2.138332, 7.0], [0.0, 0.0, 8.461381], [1.85185, 1.069166, 9.922763]]}, "relaxed": {"symbols": ["Se", "Sn", "Se"], "cell": [[3.819432, 0.0, 0.0], [-1.909716, 3.307725, 0.0], [0.0, 0.0, 17.158352]], "positions": [[-0.0, 2.20515, 7.0], [-0.0, 0.0, 8.579176], [1.909716, 1.102575, 10.158352]]}}, "alignment": "type I, with both carriers lowest in SnSe₂", "barriers_from_first_into_second_eV": {"electron": -0.529, "hole": -0.901}, "stack": {"principal_strains": [[0.0089, 0.0089], [-0.0087, -0.0087]], "spacing_A": 3.458, "rigid_binding_meV_per_A2": 12.06, "rise_of_second_sheet_by_the_dipole_eV": 0.056, "before_relaxing": {"symbols": ["Cl", "Zr", "N", "N", "Zr", "Cl", "Cl", "Zr", "N", "N", "Zr", "Cl", "Cl", "Zr", "N", "N", "Zr", "Cl", "Cl", "Zr", "N", "N", "Zr", "Cl", "Cl", "Zr", "N", "N", "Zr", "Cl", "Cl", "Zr", "N", "N", "Zr", "Cl", "Cl", "Zr", "N", "N", "Zr", "Cl", "Cl", "Zr", "N", "N", "Zr", "Cl", "Cl", "Zr", "N", "N", "Zr", "Cl", "Cl", "Zr", "N", "N", "Zr", "Cl", "Cl", "Zr", "N", "N", "Zr", "Cl", "Cl", "Zr", "N", "N", "Zr", "Cl", "Cl", "Zr", "N", "N", "Zr", "Cl", "Se", "Sn", "Se", "Se", "Sn", "Se", "Se", "Sn", "Se", "Se", "Sn", "Se", "Se", "Sn", "Se", "Se", "Sn", "Se", "Se", "Sn", "Se", "Se", "Sn", "Se", "Se", "Sn", "Se", "Se", "Sn", "Se", "Se", "Sn", "Se", "Se", "Sn", "Se"], "cell": [[13.116169, 0.0, 0.0], [6.558085, 11.358935, 0.0], [0.0, 0.0, 26.666667]], "positions": [[9.584893, 8.446387, 7.0], [10.089361, 10.485171, 8.803427], [11.602765, 9.028897, 9.259078], [10.089361, 10.485171, 10.973237], [11.602765, 9.028897, 11.428889], [9.584893, 8.446387, 13.232315], [13.116169, 7.572623, 7.0], [13.620637, 9.611406, 8.803427], [15.134041, 8.155132, 9.259078], [13.620637, 9.611406, 10.973237], [15.134041, 8.155132, 11.428889], [13.116169, 7.572623, 13.232315], [16.647445, 6.698858, 7.0], [17.151914, 8.737642, 8.803427], [5.549148, 7.281368, 9.259078], [17.151914, 8.737642, 10.973237], [5.549148, 7.281368, 11.428889], [16.647445, 6.698858, 13.232315], [7.062552, 5.825094, 7.0], [7.567021, 7.863878, 8.803427], [9.080425, 6.407604, 9.259078], [7.567021, 7.863878, 10.973237], [9.080425, 6.407604, 11.428889], [7.062552, 5.825094, 13.232315], [10.593829, 4.95133, 7.0], [11.098297, 6.990114, 8.803427], [12.611701, 5.53384, 9.259078], [11.098297, 6.990114, 10.973237], [12.611701, 5.53384, 11.428889], [10.593829, 4.95133, 13.232315], [14.125105, 4.077566, 7.0], [14.629573, 6.116349, 8.803427], [3.026808, 4.660076, 9.259078], [14.629573, 6.116349, 10.973237], [3.026808, 4.660076, 11.428889], [14.125105, 4.077566, 13.232315], [4.540212, 3.203802, 7.0], [5.044681, 5.242585, 8.803427], [6.558084, 3.786311, 9.259078], [5.044681, 5.242585, 10.973237], [6.558084, 3.786311, 11.428889], [4.540212, 3.203802, 13.232315], [8.071488, 2.330037, 7.0], [8.575957, 4.368821, 8.803427], [10.089361, 2.912547, 9.259078], [8.575957, 4.368821, 10.973237], [10.089361, 2.912547, 11.428889], [8.071488, 2.330037, 13.232315], [11.602765, 1.456273, 7.0], [12.107233, 3.495057, 8.803427], [13.620637, 2.038783, 9.259078], [12.107233, 3.495057, 10.973237], [13.620637, 2.038783, 11.428889], [11.602765, 1.456273, 13.232315], [2.017872, 0.582509, 7.0], [2.52234, 2.621293, 8.803427], [4.035744, 1.165019, 9.259078], [2.52234, 2.621293, 10.973237], [4.035744, 1.165019, 11.428889], [2.017872, 0.582509, 13.232315], [12.107233, 11.06768, 7.0], [6.053617, 1.747528, 8.803427], [7.56702, 0.291254, 9.259078], [6.053617, 1.747528, 10.973237], [7.56702, 0.291254, 11.428889], [12.107233, 11.06768, 13.232315], [15.638509, 10.193915, 7.0], [9.584893, 0.873764, 8.803427], [17.656382, 10.776425, 9.259078], [9.584893, 0.873764, 10.973237], [17.656382, 10.776425, 11.428889], [15.638509, 10.193915, 13.232315], [6.053616, 9.320151, 7.0], [0.0, 0.0, 8.803427], [8.071489, 9.902661, 9.259078], [0.0, 0.0, 10.973237], [8.071489, 9.902661, 11.428889], [6.053616, 9.320151, 13.232315], [4.682057, 7.742623, 19.666667], [16.705212, 9.635779, 18.087491], [15.612198, 7.742623, 16.508315], [11.240141, 7.742623, 19.666667], [10.147127, 9.635779, 18.087491], [9.054113, 7.742623, 16.508315], [14.519183, 5.849467, 19.666667], [13.426169, 7.742623, 18.087491], [12.333155, 5.849467, 16.508315], [7.961099, 5.849467, 19.666667], [6.868085, 7.742623, 18.087491], [5.775071, 5.849467, 16.508315], [11.240141, 3.956312, 19.666667], [10.147127, 5.849467, 18.087491], [9.054113, 3.956312, 16.508315], [1.403014, 2.063156, 19.666667], [13.426169, 3.956312, 18.087491], [12.333155, 2.063156, 16.508315], [4.682056, 3.956312, 19.666667], [3.589042, 5.849467, 18.087491], [2.496028, 3.956312, 16.508315], [7.961099, 2.063156, 19.666667], [6.868085, 3.956312, 18.087491], [5.775071, 2.063156, 16.508315], [11.240141, 0.17, 19.666667], [10.147127, 2.063156, 18.087491], [9.054113, 0.17, 16.508315], [4.682056, 0.17, 19.666667], [3.589042, 2.063156, 18.087491], [2.496028, 0.17, 16.508315], [14.519183, 9.635779, 19.666667], [6.868085, 0.17, 18.087491], [12.333155, 9.635779, 16.508315], [7.961099, 9.635779, 19.666667], [0.31, 0.17, 18.087491], [5.775071, 9.635779, 16.508315]]}, "relaxed": {"symbols": ["Cl", "Zr", "N", "N", "Zr", "Cl", "Cl", "Zr", "N", "N", "Zr", "Cl", "Cl", "Zr", "N", "N", "Zr", "Cl", "Cl", "Zr", "N", "N", "Zr", "Cl", "Cl", "Zr", "N", "N", "Zr", "Cl", "Cl", "Zr", "N", "N", "Zr", "Cl", "Cl", "Zr", "N", "N", "Zr", "Cl", "Cl", "Zr", "N", "N", "Zr", "Cl", "Cl", "Zr", "N", "N", "Zr", "Cl", "Cl", "Zr", "N", "N", "Zr", "Cl", "Cl", "Zr", "N", "N", "Zr", "Cl", "Cl", "Zr", "N", "N", "Zr", "Cl", "Cl", "Zr", "N", "N", "Zr", "Cl", "Se", "Sn", "Se", "Se", "Sn", "Se", "Se", "Sn", "Se", "Se", "Sn", "Se", "Se", "Sn", "Se", "Se", "Sn", "Se", "Se", "Sn", "Se", "Se", "Sn", "Se", "Se", "Sn", "Se", "Se", "Sn", "Se", "Se", "Sn", "Se", "Se", "Sn", "Se"], "cell": [[13.116169, 0.0, 0.0], [6.558085, 11.358935, 0.0], [0.0, 0.0, 26.835368]], "positions": [[9.585343, 8.447005, 7.001838], [10.090066, 10.485618, 8.794963], [11.60296, 9.028564, 9.24238], [10.090976, 10.48674, 10.950834], [11.602979, 9.030533, 11.397968], [9.589491, 8.453, 13.184261], [13.116404, 7.572687, 7.0], [13.620455, 9.611316, 8.795512], [15.133634, 8.155205, 9.242624], [13.620973, 9.612047, 10.952195], [15.135235, 8.154439, 11.398956], [13.117381, 7.573923, 13.197926], [16.64885, 6.698964, 7.000765], [17.151769, 8.737245, 8.795179], [5.549398, 7.281335, 9.242219], [17.151521, 8.73606, 10.95154], [5.550641, 7.28088, 11.397124], [16.65293, 6.696455, 13.194059], [7.060798, 5.824547, 7.001663], [7.56737, 7.863093, 8.795226], [9.080966, 6.407536, 9.242413], [7.568701, 7.862245, 10.950643], [9.080689, 6.406727, 11.398045], [7.068511, 5.826653, 13.191549], [10.593305, 4.950247, 7.000722], [11.099, 6.989724, 8.795565], [12.612091, 5.534009, 9.242575], [11.098695, 6.989918, 10.952277], [12.61049, 5.533109, 11.399497], [10.594934, 4.949782, 13.196415], [14.12462, 4.077494, 7.00172], [14.629778, 6.116757, 8.79576], [3.026798, 4.660436, 9.242643], [14.629653, 6.11589, 10.952985], [3.027785, 4.660403, 11.399631], [14.119972, 4.077059, 13.194937], [4.541804, 3.202515, 7.001655], [5.044395, 5.24219, 8.795463], [6.558443, 3.78634, 9.242136], [5.04568, 5.241906, 10.951701], [6.55857, 3.786087, 11.397951], [4.538025, 3.204776, 13.196385], [8.072032, 2.332012, 7.001646], [8.57622, 4.369096, 8.795282], [10.089341, 2.912374, 9.242477], [8.576264, 4.367787, 10.951743], [10.088695, 2.911432, 11.398942], [8.072554, 2.328701, 13.19837], [11.602767, 1.456183, 7.00126], [12.107048, 3.495362, 8.795169], [13.621057, 2.039533, 9.242394], [12.105859, 3.495438, 10.951933], [13.620632, 2.039306, 11.395976], [11.598689, 1.450507, 13.185316], [2.018076, 0.582786, 7.001352], [2.522935, 2.622076, 8.795501], [4.035989, 1.165528, 9.242369], [2.522865, 2.62338, 10.9518], [4.035598, 1.16668, 11.397842], [2.011626, 0.585914, 13.179241], [12.106684, 11.068813, 7.00075], [6.054212, 1.74739, 8.795244], [7.566996, 0.291133, 9.242539], [6.053984, 1.748386, 10.951627], [7.566466, 0.291852, 11.399171], [12.10361, 11.073643, 13.193802], [15.639014, 10.193523, 7.001725], [9.584272, 0.874133, 8.795361], [17.655716, 10.776354, 9.242303], [9.582852, 0.873478, 10.951763], [17.655791, 10.776229, 11.395344], [15.639463, 10.187958, 13.192585], [6.053907, 9.320039, 7.001374], [-6e-05, 0.00026, 8.79539], [8.071993, 9.90232, 9.242049], [-0.000541, 0.000412, 10.948952], [8.072177, 9.902557, 11.393951], [6.056547, 9.317742, 13.175551], [4.681606, 7.742259, 19.833664], [16.702755, 9.635347, 18.242454], [15.608652, 7.746254, 16.645763], [11.240253, 7.742477, 19.832481], [10.146921, 9.635061, 18.243398], [9.047478, 7.73722, 16.653461], [14.519448, 5.849384, 19.83132], [13.42512, 7.74307, 18.238775], [12.332953, 5.848153, 16.64438], [7.960383, 5.847533, 19.833862], [6.867465, 7.741137, 18.244914], [5.767957, 5.849168, 16.648366], [11.239362, 3.955744, 19.83287], [10.147679, 5.848414, 18.240989], [9.052206, 3.957645, 16.64417], [1.404327, 2.063864, 19.83394], [13.42564, 3.9561, 18.240261], [12.338857, 2.068573, 16.652713], [4.683367, 3.954899, 19.83332], [3.590186, 5.849812, 18.240406], [2.499124, 3.95562, 16.646028], [7.960655, 2.064119, 19.833495], [6.867723, 3.954903, 18.239969], [5.776439, 2.060483, 16.643689], [11.239051, 0.171374, 19.834546], [10.144861, 2.063073, 18.241688], [9.054981, 0.17526, 16.647593], [4.683836, 0.170341, 19.833815], [3.589751, 2.064561, 18.242217], [2.4997, 0.163938, 16.657402], [14.519216, 9.636316, 19.832654], [6.868, 0.171704, 18.240735], [12.332941, 9.631381, 16.646309], [7.96147, 9.634531, 19.835368], [0.310286, 0.171374, 18.246379], [5.771386, 9.640655, 16.659981]]}}, "notes_on_the_results": {"warnings": ["One barrier is too near zero for this method to settle the type of alignment."]}, "run_times": ["r²SCAN+rVV10 relaxation of a free sheet in VASP, on 9×9 k-points (6 atoms): 599 s on 16 vCPUs (AMD EPYC).", "r²SCAN and HSE06 bands of a free sheet in VASP, on 18×18 k-points (6 atoms): 616 s on 16 vCPUs (AMD EPYC).", "r²SCAN bands of a free sheet with spin–orbit coupling in VASP, on 36×36 k-points (6 atoms): 454 s on 16 vCPUs (AMD EPYC).", "r²SCAN+rVV10 relaxation of a free sheet in VASP, on 8×8 k-points (3 atoms): 211 s on 16 vCPUs (AMD EPYC).", "r²SCAN and HSE06 bands of a free sheet in VASP, on 12×12 k-points (3 atoms): 139 s on 16 vCPUs (Intel Xeon).", "r²SCAN bands of a free sheet with spin–orbit coupling in VASP, on 24×24 k-points (3 atoms): 206 s on 16 vCPUs (AMD EPYC).", "r²SCAN+rVV10 search for the stack's spacing in VASP, on 2×2 k-points (114 atoms): 4,948 s on 60 vCPUs (Intel Xeon).", "r²SCAN+rVV10 relaxation of the stack in VASP, on 2×2 k-points (114 atoms): 6,264 s on 60 vCPUs (Intel Xeon).", "r²SCAN+rVV10 energy and dipole of the stack in VASP, on 2×2 k-points (114 atoms): 1,337 s on 60 vCPUs (AMD EPYC).", "r²SCAN+rVV10 energy and dipole of the stack's lower sheet in VASP, on 2×2 k-points (78 atoms): 1,726 s on 60 vCPUs (Intel Xeon).", "r²SCAN+rVV10 energy and dipole of the stack's upper sheet in VASP, on 2×2 k-points (36 atoms): 281 s on 60 vCPUs (Intel Xeon)."]}